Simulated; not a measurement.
{"formula": "C13H8AuN3S2", "space_group": "C2", "property": "electric field gradients and quadrupole couplings", "method": {"name": "r²SCAN+rVV10", "program": "dft", "known_error": "These runs use's own PAW data, which differ from the ground state's."}, "notes": ["The gradients are for atoms at rest. Vzz is the tensor's principal value of largest size. A coupling is the size of eQVzz/h, for the isotope's tabulated quadrupole moment Q (Stone, IAEA, INDC(NDS)-0833, 2021). A site's number counts its element's sites in the structure's order.", "Spin–orbit coupling is left out, which can move the gradients at and beside Au. In our tests it moved some heavy elements' by next to nothing, and Bi's in Bi₂Se₃ by over half.", "Our tests had no ²H, and no ¹⁴N in a molecule. Where water or a CH₃, NH₃ or NH₄ group turns, a measured coupling is an average, and can be far smaller.", "The remaining notes are on the crystal's structure and ground state.", "In a crystal of molecules, the gap in r²SCAN+rVV10 was typically 35 to 45% narrower than by G₀W₀ in our tests."], "caution": "Some of these results are doubtful; see the notes after them.", "values": {"sites": {"Au": {"Vzz_1e21_V_per_m2": 22.9, "asymmetry": 0.65, "Vzz_axis": "at 85° to its shortest bond (to C)", "isotope": "197Au", "quadrupole_coupling_size_MHz": 303, "highest_NQR_line_MHz": 162}, "C1": {"Vzz_1e21_V_per_m2": 3.07, "asymmetry": 0.13}, "C2": {"Vzz_1e21_V_per_m2": 3.37, "asymmetry": 0.99}, "C3": {"Vzz_1e21_V_per_m2": -3.68, "asymmetry": 0.01}, "C4": {"Vzz_1e21_V_per_m2": 4.42, "asymmetry": 0.01}, "C5": {"Vzz_1e21_V_per_m2": 3.32, "asymmetry": 0.27}, "C6": {"Vzz_1e21_V_per_m2": -3.04, "asymmetry": 0.84}, "C7": {"Vzz_1e21_V_per_m2": 2.26, "asymmetry": 0.57}, "C8": {"Vzz_1e21_V_per_m2": -3.12, "asymmetry": 0.06}, "C9": {"Vzz_1e21_V_per_m2": -2.74, "asymmetry": 0.69}, "C10": {"Vzz_1e21_V_per_m2": 3.4, "asymmetry": 0.2}, "C11": {"Vzz_1e21_V_per_m2": 3.15, "asymmetry": 0.09}, "C12": {"Vzz_1e21_V_per_m2": 3.33, "asymmetry": 0.02}, "C13": {"Vzz_1e21_V_per_m2": 3.51, "asymmetry": 0.1}, "N1": {"Vzz_1e21_V_per_m2": -0.72, "asymmetry": 0.64, "isotope": "14N", "quadrupole_coupling_size_MHz": 0.356, "highest_NQR_line_MHz": 0.324}, "N2": {"Vzz_1e21_V_per_m2": -1.7, "asymmetry": 0.94, "isotope": "14N", "quadrupole_coupling_size_MHz": 0.838, "highest_NQR_line_MHz": 0.825}, "N3": {"Vzz_1e21_V_per_m2": -7.14, "asymmetry": 0.51, "isotope": "14N", "quadrupole_coupling_size_MHz": 3.53, "highest_NQR_line_MHz": 3.1}, "H1": {"Vzz_1e21_V_per_m2": 2.72, "asymmetry": 0.06, "isotope": "2H", "quadrupole_coupling_size_MHz": 0.188, "highest_NQR_line_MHz": 0.144}, "H2": {"Vzz_1e21_V_per_m2": 2.66, "asymmetry": 0.07, "isotope": "2H", "quadrupole_coupling_size_MHz": 0.184, "highest_NQR_line_MHz": 0.141}, "H3": {"Vzz_1e21_V_per_m2": 2.69, "asymmetry": 0.04, "isotope": "2H", "quadrupole_coupling_size_MHz": 0.186, "highest_NQR_line_MHz": 0.141}, "H4": {"Vzz_1e21_V_per_m2": 2.58, "asymmetry": 0.07, "isotope": "2H", "quadrupole_coupling_size_MHz": 0.179, "highest_NQR_line_MHz": 0.137}, "H5": {"Vzz_1e21_V_per_m2": 2.62, "asymmetry": 0.08, "isotope": "2H", "quadrupole_coupling_size_MHz": 0.181, "highest_NQR_line_MHz": 0.139}, "H6": {"Vzz_1e21_V_per_m2": 2.72, "asymmetry": 0.09, "isotope": "2H", "quadrupole_coupling_size_MHz": 0.188, "highest_NQR_line_MHz": 0.145}, "H7": {"Vzz_1e21_V_per_m2": 2.74, "asymmetry": 0.06, "isotope": "2H", "quadrupole_coupling_size_MHz": 0.19, "highest_NQR_line_MHz": 0.145}, "H8": {"Vzz_1e21_V_per_m2": 2.67, "asymmetry": 0.06, "isotope": "2H", "quadrupole_coupling_size_MHz": 0.185, "highest_NQR_line_MHz": 0.141}, "S1": {"Vzz_1e21_V_per_m2": 19.9, "asymmetry": 0.08, "isotope": "33S", "quadrupole_coupling_size_MHz": 33.4, "highest_NQR_line_MHz": 16.7}, "S2": {"Vzz_1e21_V_per_m2": -22.6, "asymmetry": 0.8, "isotope": "33S", "quadrupole_coupling_size_MHz": 38.0, "highest_NQR_line_MHz": 20.9}}}, "structure": {"cell": {"a": 25.429, "b": 5.791, "c": 9.162, "beta": 108.36}, "sites": [["Au", "4c", 0.1277, -0.0055, 0.1692], ["C", "4c", 0.0486, 0.1774, 0.6937], ["C", "4c", 0.0625, 0.1666, 0.8521], ["C", "4c", 0.0607, 0.4454, 0.2178], ["C", "4c", 0.0695, 1.0107, 0.6178], ["C", "4c", 0.1031, 0.8366, 0.7011], ["C", "4c", 0.1164, 0.8342, 0.8606], ["C", "4c", 0.1532, 0.6716, 0.9644], ["C", "4c", 0.1697, 0.2357, 0.4935], ["C", "4c", 0.1678, 0.7184, 0.1232], ["C", "4c", 0.1747, 0.4767, 0.9136], ["C", "4c", 0.2044, 0.5742, 0.2278], ["C", "4c", 0.2106, 0.3313, 0.019], ["C", "4c", 0.2258, 0.3802, 0.1756], ["N", "4c", 0.0808, 0.2727, 0.1933], ["N", "4c", 0.0957, 1.0002, 0.9317], ["N", "4c", 0.1681, 0.4153, 0.5493], ["H", "4c", 0.0225, 0.3182, 0.6343], ["H", "4c", 0.0481, 0.2928, 0.9178], ["H", "4c", 0.0601, 1.0153, 0.494], ["H", "4c", 0.12, 0.7063, 0.6434], ["H", "4c", 0.1638, 0.44, 0.7916], ["H", "4c", 0.2163, 0.606, 0.3504], ["H", "4c", 0.2269, 0.1797, 0.9789], ["H", "4c", 0.2541, 0.2664, 0.2582], ["S", "4c", 0.0308, 0.6777, 0.2463], ["S", "4c", 0.1758, 0.971, 0.4301]], "relaxed_in": "r²SCAN+rVV10", "starting_structure": "a measured one from the Crystallography Open Database"}, "ground_state": {"method": "r²SCAN+rVV10", "program": "dft", "energy_above_hull_meV_per_atom": 286, "magnetic_order": "none"}, "notes_on_the_results": {"notes": ["By Löwdin's projections in the DFT code, Au's d orbitals hold 9.18 electrons, and dxy + dx²−y² − (dxz + dyz)/2 − dz² is −0.55, with z along the axis of Vzz. These counts move charge from anions to cations, so they compare only between sites with like neighbours, and to about 0.03 electron. A positive imbalance makes Vzz more positive, but uneven p orbitals, which aren't counted, often outweigh it.", "The gradient at Au is less sure than the known error says. Those of linear gold(I) were 11 to 38% too small, and those of square-planar gold(III) up to 1.9 mm/s off, most of all where the measured one is near zero.", "Where the asymmetry is near 1, Vzz's sign and axis say little.", "The remaining notes are on the crystal's structure and ground state.", "Its volume ends 6% smaller than in the measured structure from which it began. The calculation leaves out thermal and zero-point expansion."]}, "run_times": {"this_property": ["r²SCAN+rVV10 single point with electric field gradients (54 atoms, 64 k-points): 2.6 min on 4 vCPUs (Intel Xeon).", "r²SCAN+rVV10 single point (54 atoms, 64 k-points): 43 s on 16 vCPUs (AMD EPYC).", "Together these used 22 vCPU-minutes."]}}